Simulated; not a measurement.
{"formula": "WSeS", "space_group": "P-3m1", "property": "vacancy", "of": {"defect": "Se vacancy", "charge": 0}, "method": {"name": "r²SCAN+rVV10 supercell, relaxed in a fixed cell", "program": "our DFT code", "known_error": "In 25 pure metals the vacancy's energy was 0.3 eV from the measured one on average and up to 1.1 eV off, and five vacancies other than O's in compounds with a gap were 0.2 to 1.1 eV too low; no alloy or metallic compound was checked, and of magnetic compounds only two oxides, whose O vacancies were 0.3 and 0.9 eV too high."}, "notes": ["It is in a supercell of 72 atoms that repeats every 11.2 Å.", "In the compound the chemical potential of Se is at most its element's, and wherever it is lower, the vacancy costs less by as much.", "Only the neutral defect was calculated, though in a crystal with a gap a charged one may cost less.", "The values leave out spin–orbit coupling."], "caution": "The crystal's structure or ground state is in some doubt; see the notes after the results.", "values": {"formation_energy_with_its_atom_put_in_its_element_eV": 2.79, "the_same_with_no_atom_moved_eV": 3.16, "element_as": "trigonal Se (space group P3_121)", "change_of_net_moment_muB": 0.0}, "structure": {"cell": {"a": 3.234, "c": 12.83}, "sites": [["W", "2d", "1/3", "2/3", 0.2402], ["Se", "2d", "1/3", "2/3", 0.6274], ["S", "2d", "1/3", "2/3", 0.879]], "relaxed_in": "r²SCAN+rVV10", "starting_structure": "a calculated one from the Materials Project"}, "ground_state": {"method": "r²SCAN+rVV10", "program": "our DFT code", "energy_above_hull_meV_per_atom": 11, "magnetic_order": "none"}, "notes_on_the_results": {"notes": ["Relaxing moves the nearest atoms: 3 W by 0.05 Å inwards on average.", "The crystal's gap in r²SCAN+rVV10 is 0.98 eV, and the vacancy leaves no level deep in it, and no free electrons or holes. Its empty levels lie down to about 0.2 eV under the conduction band, and its filled levels lie in the valence band or near it, so any electrons that it frees lie that low, which doesn't rule out a deep donor.", "A learned potential (PET-OMat) gave DFT its first guess, and found no other low minimum by pushing the atoms around this vacancy.", "The remaining notes are on the crystal's structure and ground state.", "Only estimates put some other structures of this formula higher, so one may still be lower. They rest on stored DFT results in VASP's r²SCAN+rVV10, shifted by a fit to the scale of our DFT code's r²SCAN+rVV10. Only the shift depends on structures that a learned potential relaxed.", "At its size, the gap in r²SCAN+rVV10 is typically 20 to 40% too narrow, by our tests, and can be under half the real one."]}, "run_times": {"this_property": ["The learned potential PET-OMat, relaxations of a supercell with a vacancy (71 atoms, 1 defect position): 29 s on 16 vCPUs (Intel Xeon).", "Our DFT code, r²SCAN+rVV10 relaxation in a fixed cell, 2 runs (2×2×2 k-mesh): 39 s (72 atoms, 4 steps) and 48 s (71 atoms, 5 steps) on 16 vCPUs (AMD EPYC).", "Our DFT code, r²SCAN+rVV10 single point, 4 runs (71 atoms): from 19 s (2×2×2 k-mesh) to 71 s (48 k-points) on 16 vCPUs (AMD EPYC), summing to 3.0 min.", "Our DFT code, r²SCAN+rVV10 single point, 2 runs (6 atoms): 4 s (96 k-points) and 6 s (576 k-points) on 4 vCPUs (Intel Xeon 6975P-C).", "Together these used 80 vCPU-minutes.", "Its runs, timed or not, include those on the perfect crystal, but not any shared ones behind its element's energy."]}}